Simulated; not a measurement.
{"formula": "La6Si2Te3Se", "space_group": "C2/m", "property": "orbital make-up of the electronic states", "method": {"name": "r²SCAN+rVV10, with Löwdin's projections of the states", "program": "our DFT code", "known_error": "In our tests on 61 crystals, our DFT code and VASP agreed within 0.05 eV on a centre and 1 point on a share nine times in ten, but another choice of orbitals often changes a share by 10 to 60% of itself, and typically moves a centre by 0.1 eV, or by 0.3 for an early metal's d and 0.7 for a metal's p."}, "notes": ["Our DFT code projects the states on free atoms' orbitals, made orthogonal by Löwdin's method, and our own script averages over energy, so counts and shares are approximate.", "A shell's centre is the mean energy of the middle 80% of its filled states, over all its element's atoms, and its marks are the means around their 10% and 90% points. Its count includes its share of the bonds, so a formally empty shell has one too.", "Energies are from the Fermi level, and states are counted down to −12 eV, or −17 for La 5d, Si 3p, Te 5s, Te 5p and Se 4p. A shell may have gaps between its marks, so its centre is a mean and needn't be a level. Weight in a distant band can pull a mark far out, and the centre too.", "Densities of states are of both spins, and are converged to about 5%, except beside narrow peaks and in dips. Those at the Fermi level are averaged over about 0.1 eV, so beside a steep edge they take in its tail.", "The rest of the states lies in shells that aren't named, such as most elements' outer s, or in no orbital, as between the atoms. Most metals' empty p shells aren't projected on, so their neighbours' counts and shares take in part of that weight.", "The d shell of La is wide enough to take in part of the neighbours' states, so its weight in the filled states and at the Fermi level can be too high.", "The f shell of La is empty in the free atom, so its count is mixed in from other states, and its weight in the filled states and at the Fermi level depends much on the projection.", "These states are calculated without spin–orbit coupling, which would split Se 4p and Te 5p."], "structure": {"cell": {"a": 19.644, "b": 4.446, "c": 9.038, "beta": 104.61}, "sites": [["La", "4i", 0.1645, 0, 0.6025], ["La", "4i", 0.1726, 0, 0.0688], ["La", "4i", 0.4914, 0, 0.2564], ["Si", "4i", 0.3348, 0, 0.1699], ["Te", "2a", 0, 0, 0], ["Te", "4i", 0.3357, 0, 0.666], ["Se", "2c", 0, 0, 0.5]], "relaxed_in": "r²SCAN+rVV10", "starting_structure": "a calculated one from the Alexandria database"}, "values": {"filled_shells": {"La 5d": {"electrons_per_atom": 2.0, "centre_eV": -2.63, "lower_mark_eV": null, "upper_mark_eV": -0.6}, "La 4f": {"electrons_per_atom": 0.2, "centre_eV": -1.98, "lower_mark_eV": -4.6, "upper_mark_eV": -0.3}, "Si 3p": {"electrons_per_atom": 3.0, "centre_eV": -1.34, "lower_mark_eV": -2.0, "upper_mark_eV": -1.0}, "Te 5s": {"electrons_per_atom": 1.6, "centre_eV": -11.78, "lower_mark_eV": -11.9, "upper_mark_eV": -11.7}, "Te 5p": {"electrons_per_atom": 4.4, "centre_eV": -3.5, "lower_mark_eV": -4.3, "upper_mark_eV": -2.6}, "Se 4p": {"electrons_per_atom": 4.5, "centre_eV": -4.19, "lower_mark_eV": -4.7, "upper_mark_eV": -3.3}}, "states_at_the_fermi_level_per_eV_per_atom": 0.39, "mean_states_per_eV_per_atom_in_ranges_from_the_fermi_level": {"−1.5 to 0 eV": 0.6, "−0.3 to 0 eV": 0.32, "0 to 0.3 eV": 0.41, "0 to 1.5 eV": 0.82}, "shares_at_the_fermi_level_percent": {"La 5d": 76, "La 4f": 10, "Si 3p": 5, "Te 5p": 4, "Se 4p": 1, "the rest": 4}, "states_at_the_fermi_level_per_eV_per_atom_of_its_element": {"La 5d": 0.59, "La 4f": 0.076, "Si 3p": 0.12, "Te 5s": 0.002, "Te 5p": 0.066, "Se 4p": 0.041}}, "ground_state": {"method": "r²SCAN+rVV10", "program": "our DFT code", "energy_above_hull_meV_per_atom": 10, "magnetic_order": "none"}, "notes_on_the_results": {"notes": ["Part of La 5d lies far down, among the s bands, which pull its lower mark down to −7.3 eV, so that isn't given as a value.", "Within 1.5 eV of the Fermi level the density of states, per eV and atom and averaged over about 0.1 eV, is highest (2.41) at the upper end of that range. Within 1.5 eV of the Fermi level it is lowest (0.083) at −0.75 eV."]}, "run_times": {"this_property": ["Our DFT code, r²SCAN+rVV10 single point with density of states (12 atoms, 256 k-points, 1,800-point k-mesh for the density of states): 2.1 min on 16 vCPUs (AMD EPYC)."]}}